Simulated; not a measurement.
{"formula": "La2Pd6Si", "space_group": "Immm", "property": "orbital make-up of the electronic states", "method": {"name": "r²SCAN, with Löwdin's projections of the states", "program": "our DFT code", "known_error": "In our tests on 61 crystals, our DFT code and VASP agreed within 0.05 eV on a centre and 1 point on a share nine times in ten, but another choice of orbitals often changes a share by 10 to 60% of itself, and typically moves a centre by 0.1 eV, or by 0.3 for an early metal's d and 0.7 for a metal's p."}, "notes": ["Our DFT code projects the states on free atoms' orbitals, made orthogonal by Löwdin's method, and our own script averages over energy, so counts and shares are approximate.", "A shell's centre is the mean energy of the middle 80% of its filled states, over all its element's atoms, and its marks are the means around their 10% and 90% points. Its count includes its share of the bonds, so a formally empty shell has one too.", "Energies are from the Fermi level, and states are counted down to −12 eV, or −17 for La 5d and Si 3p. A shell may have gaps between its marks, so its centre is a mean and needn't be a level. Weight in a distant band can pull a mark far out, and the centre too.", "Densities of states are of both spins, and are converged to about 5%, except beside narrow peaks and in dips. Those at the Fermi level are averaged over about 0.1 eV, so beside a steep edge they take in its tail.", "The rest of the states lies in shells that aren't named, such as most elements' outer s, or in no orbital, as between the atoms. Most metals' empty p shells aren't projected on, so their neighbours' counts and shares take in part of that weight.", "The d shell of La is wide enough to take in part of the neighbours' states, so its weight in the filled states and at the Fermi level can be too high.", "The f shell of La is empty in the free atom, so its count is mixed in from other states, and its weight in the filled states and at the Fermi level depends much on the projection."], "structure": {"cell": {"a": 5.931, "b": 6.48, "c": 8.818}, "sites": [["La", "4i", 0, 0, 0.2389], ["Pd", "4j", 0.5, 0, 0.2718], ["Pd", "8n", 0.2398, 0.2825, 0], ["Si", "2b", 0, 0.5, 0.5]], "relaxed_in": "r²SCAN", "starting_structure": "a calculated one from the Alexandria database"}, "values": {"filled_shells": {"La 5d": {"electrons_per_atom": 1.9, "centre_eV": -3.44, "lower_mark_eV": -5.3, "upper_mark_eV": -1.0}, "La 4f": {"electrons_per_atom": 0.2, "centre_eV": -2.91, "lower_mark_eV": -4.6, "upper_mark_eV": -0.6}, "Pd 4d": {"electrons_per_atom": 9.3, "centre_eV": -3.5, "lower_mark_eV": -4.9, "upper_mark_eV": -2.1}, "Si 3p": {"electrons_per_atom": 3.0, "centre_eV": -3.75, "lower_mark_eV": -5.9, "upper_mark_eV": -0.5}}, "states_at_the_fermi_level_per_eV_per_atom": 0.24, "mean_states_per_eV_per_atom_in_ranges_from_the_fermi_level": {"−1.5 to 0 eV": 0.28, "−0.3 to 0 eV": 0.24, "0 to 0.3 eV": 0.32, "0 to 1.5 eV": 0.63}, "shares_at_the_fermi_level_percent": {"Pd 4d": 33, "La 5d": 23, "Si 3p": 14, "La 4f": 3, "the rest": 27}, "states_at_the_fermi_level_per_eV_per_atom_of_its_element": {"La 5d": 0.26, "La 4f": 0.033, "Pd 4d": 0.12, "Si 3p": 0.3}}, "ground_state": {"method": "r²SCAN", "program": "our DFT code", "energy_above_hull_meV_per_atom": 15, "magnetic_order": "none"}, "notes_on_the_results": {"notes": ["Within 1.5 eV of the Fermi level the density of states, per eV and atom and averaged over about 0.1 eV, is highest (0.98) at the upper end of that range. Within 1.5 eV of the Fermi level it is lowest (0.20) at −0.10 eV.", "The remaining notes are on the crystal's structure and ground state.", "The crystal lies 15 meV per atom above another structure of this formula, one built by analogy with a form of La₂Pd₆Be, in space group R-3m."]}, "run_times": {"this_property": ["Our DFT code, r²SCAN single point with density of states (9 atoms, 8×8×8 k-mesh, 15×15×15 k-mesh for the density of states): 47 s on 16 vCPUs (AMD EPYC)."]}}